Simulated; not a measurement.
{"formula": "CsZnNpS3", "space_group": "Cmcm", "property": "band gap", "method": {"name": "HSE06, without phonons or spin–orbit coupling", "program": "dft", "known_error": "We have no test on such magnets, and in our tests on four magnetic dioxides of actinides HSE06 missed the measured gap by 0.3 eV on average."}, "notes": ["The least direct gap is taken within one spin.", "Spin–orbit coupling, which is left out, splits a partly filled f shell, and may change this gap markedly.", "Coordinates of k are in the reciprocal axes of the conventional cell.", "The remaining notes are on the crystal's structure and ground state.", "A partly filled 5f shell has several states in r²SCAN, and a calculation can end in one that is up to 0.1 eV per atom above the lowest, with another gap and another ranking of the magnetic orders.", "The ground state's moments on neptunium are the spins alone, without the orbital moments that spin–orbit coupling brings. The real moments on neptunium, and their order, may be quite different, or they may vanish.", "r²SCAN puts the filled 5f levels of neptunium too high and the empty ones too low, so the real gap may be much wider than r²SCAN's.", "r²SCAN+rVV10 can choose the wrong magnetic order, or give one to a crystal that really has none."], "caution": "The crystal's structure or ground state is in some doubt; see the notes after the results.", "structure": {"cell": {"a": 4.084, "b": 15.21, "c": 10.805}, "sites": [["Cs", "4c", 0, 0.2616, 0.25], ["Zn", "4c", 0, 0.5417, 0.25], ["Np", "4a", 0, 0, 0], ["S", "4c", 0, 0.9497, 0.25], ["S", "8f", 0, 0.3819, 0.5664]], "relaxed_in": "r²SCAN+rVV10", "starting_structure": "a calculated one from the Open Quantum Materials Database"}, "values": {"band_gap_eV": 1.71, "gap_type": "indirect", "valence_top_at": "Γ", "conduction_bottom_at": "zone-boundary point k = (0, 1, 0)", "least_direct_gap_eV": 1.74, "least_direct_gap_at": "zone-boundary point k = (0, 1, 0)", "band_gap_with_spin_orbit_eV": null}, "ground_state": {"method": "r²SCAN+rVV10", "program": "dft", "energy_above_hull_meV_per_atom": 3, "band_gap_eV": 0.79, "band_gap_with_spin_orbit_eV": 0.62, "magnetic_order": "ferromagnetic", "kind_of_order_is_decided_in_this_method": false}, "notes_on_the_results": {"notes": ["Both edges belong to the majority spin.", "HSE06 with spin–orbit coupling isn't set up here for magnets. The change that the coupling makes in r²SCAN+rVV10 would leave a gap of 1.54 eV, but what it does to this partly filled shell there needn't hold in HSE06.", "The remaining notes are on the crystal's structure and ground state.", "The magnetic order is undecided, since the lowest states are too close to rank with confidence.", "The gap depends on the order: in r²SCAN+rVV10 and on the same k-points, another state, with opposed spins and no net moment, has a gap that is 0.07 eV wider.", "A run with spin–orbit coupling can settle in several states, so it was started both afresh and from the saved density of a run without the coupling. The start from the density gives the values with the coupling, since it ended 182 meV per Np atom below the fresh start, which had no gap, or one under 0.05 eV. These starts can't rule out a still lower state. Each run that read the density was on the DFT code, and its time includes a repeat of the run that saved it."]}, "run_times": {"this_property": ["HSE06 single point with band energies, 2 runs (12 atoms, 24 k-points, bands at 4 k-points, spin-polarised): 3.3 to 7.1 min each on 16 vCPUs.", "PBEsol+U single point, 2 runs (12 atoms, 10 k-points, spin-polarised): 13 s to 2.1 min each on 4 vCPUs (Intel Xeon).", "PBEsol+U search for the lowest filling of the orbitals (12 atoms, 10 k-points, spin-polarised, light settings): 1.8 min on 4 vCPUs (Intel Xeon).", "Together these used 3.1 vCPU-hours."]}}